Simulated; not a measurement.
{"material": "amorphous Si₈₄Mg₁₆ oxynitride with 49% N", "nominal_atomic_percent": {"Mg": 6.46, "N": 29.23, "O": 30.42, "Si": 33.9}, "how_its_cells_were_made": "The learned potential PET-MAD-S 1.6 cooled 6 melts of about 100 atoms (starting temperature 3800 to 4400 K) at 84 to 97 K/ps, with its pressure corrected to DFT's, to 45% of their starting temperature, and then to 300 K in a few ps. VASP, in r²SCAN+rVV10 without spin, then relaxed each glass's atoms and volume at 0 K. Springs kept the hot anions from pairing. So fast a quench leaves more disorder than a real glass has, and the composition may really crystallise or unmix.", "cell": "Number 1 of 6. One cell's values scatter about the glass's.", "atoms_in_the_cell": {"Mg": 6, "N": 30, "O": 31, "Si": 35}, "structure": {"method": "A learned potential's quench, last relaxed in r²SCAN+rVV10 by our DFT code.", "cubic_cell_side_angstrom": 10.879, "positions_angstrom": {"Mg": [[0.51, 6.49, 0.34], [1.89, 7.73, 6.43], [9.87, 9.9, 4.03], [8.79, 5.67, 1.46], [5.03, 4.2, 7.23], [0.63, 4.39, 8.75]], "N": [[7.91, 1.56, 2.24], [2.93, 5.2, 4.13], [1.13, 9.52, 5.52], [3.56, 3.46, 6.14], [9.22, 2.91, 6.4], [1.89, 5.36, 10.32], [9.59, 5.71, 10.41], [1.9, 10.85, 3.2], [1.78, 1.47, 5.68], [5.03, 6.73, 3.12], [5.29, 4.16, 3.9], [10.54, 8.43, 10.4], [4.28, 6.76, 9.74], [5.74, 8.89, 5.12], [9.29, 0.3, 10.41], [9.46, 7.96, 4.2], [9.47, 3.75, 1.68], [7.85, 3.18, 4.08], [7.04, 4.76, 2.03], [9.06, 0.63, 4.85], [10.03, 10.49, 1.88], [0.16, 3.85, 4.05], [1.91, 2.83, 8.37], [5.09, 0.1, 7.09], [6.82, 4.57, 6.33], [1.43, 4.5, 1.98], [8.18, 6.97, 8.93], [5.89, 8.08, 7.91], [4.11, 4.4, 9.09], [4.35, 4.89, 1.03]], "O": [[6.41, 2.56, 7.69], [3.94, 0.07, 4.67], [3.6, 8.76, 6.86], [7.23, 6.54, 4.48], [8.42, 4.08, 8.56], [4.47, 6.63, 5.81], [6.64, 5.14, 10.12], [2.23, 10.68, 7.77], [0.79, 6.44, 4.26], [4.08, 9.53, 9.28], [8.36, 0.9, 7.66], [2.12, 6.36, 7.83], [10.68, 0.47, 7.1], [0.82, 8.62, 2.92], [5.9, 8.45, 10.82], [7.39, 10.26, 0.95], [8.21, 7.66, 0.69], [4.35, 1.68, 9.08], [8.23, 7.88, 6.47], [2.94, 8.06, 4.27], [6.83, 8.57, 2.63], [8.18, 9.44, 8.63], [9.46, 5.54, 5.66], [6.42, 0.8, 4.65], [6.68, 0.57, 9.42], [3.2, 2.49, 3.6], [10.41, 6.58, 2.0], [1.14, 10.64, 0.42], [0.71, 4.07, 6.56], [2.81, 2.9, 0.08], [0.65, 1.94, 2.01]], "Si": [[7.82, 1.43, 4.01], [1.35, 5.03, 3.63], [0.06, 3.41, 2.33], [5.43, 5.1, 2.41], [5.7, 1.22, 8.3], [10.24, 4.06, 5.56], [2.62, 4.4, 0.73], [3.73, 10.13, 7.81], [2.97, 5.86, 9.1], [10.52, 10.0, 0.12], [5.03, 5.27, 10.33], [7.6, 8.12, 7.92], [7.77, 3.47, 7.2], [8.01, 3.34, 2.33], [5.39, 10.66, 5.35], [2.71, 1.1, 4.27], [3.78, 6.65, 4.26], [6.22, 7.74, 3.84], [8.17, 5.37, 9.5], [7.04, 8.72, 1.04], [1.84, 9.3, 4.0], [5.03, 8.04, 6.45], [8.69, 6.94, 5.24], [6.76, 4.28, 4.71], [8.21, 0.11, 9.07], [10.71, 7.38, 3.32], [5.04, 8.22, 9.48], [8.62, 0.41, 1.2], [1.23, 0.05, 6.48], [9.21, 7.42, 10.22], [3.24, 2.85, 9.37], [2.04, 2.93, 6.69], [9.39, 1.19, 6.41], [0.78, 0.35, 1.93], [3.77, 3.74, 4.52]]}}, "density": {"method": "The volume that VASP's r²SCAN+rVV10 gave after the learned potential's quench.", "known_error": "It was 4% from the measured density (root mean square) in 45 oxide glasses and dense films.", "g_per_cm3": 2.64}, "thermal_conductivity": {"method": "Calculated by the harmonic theory of Allen and Feldman, in r²SCAN+rVV10 without spin, by our plane-wave PAW DFT code. That relaxed the cell's atoms again at its volume, to 0.003 eV/Å, and found its force constants by perturbation theory, at 500 eV and Γ. They were interpolated to 4×4×4 wavevectors, with the long-ranged forces of the Born charges. A mode's diffusivity sums its couplings to the others by the heat flux, and we gave that sum's delta function a Gaussian's standard deviation of 1.6 meV, which is four spacings of the lower half of the modes. The modes have Bose–Einstein statistics, and the structure is frozen at every temperature. Anharmonicity, the long free paths of sound waves, any electrons' heat and a film's interfaces are left out.", "known_error": "It usually reads low, and it failed its check on films. For about 55 bulk oxide glasses at room temperature, it gave a median 0.8 of the measured value, and 0.65 to 1.1 for eight in ten. About a quarter of those were measured as diffusivities, which we multiplied by our own heat capacities. For 19 oxide and nitride films the median was 0.8 too, but that range was 0.5 to 1.6, and it predicted the changes between one laboratory's films no better than assuming none. In–Zn and In–Ga–Zn oxides read 0.45 to 0.75, and no oxide of Hf or Zr could be checked. Other temperatures are nearly unchecked, and the cold values can be much lower still, as Si₃N₄'s was at 100 K.", "at_300_k_w_per_m_k": 1.11, "along_x_y_and_z_at_300_k_w_per_m_k": [1.13, 1.14, 1.07], "by_temperature_w_per_m_k": {"100 K": 0.458, "150 K": 0.701, "200 K": 0.882, "250 K": 1.01, "300 K": 1.11, "400 K": 1.25, "500 K": 1.33, "600 K": 1.38}}, "dielectric_response": {"method": "Perturbation theory in r²SCAN+rVV10 by our DFT code, on a shifted 2×2×2 mesh, with the ions' part from the harmonic modes at Γ. One soft mode can dominate that part in a cell.", "known_error": "These weren't themselves checked against measurements. In 356 oxide cells both constants were a median 2% above those of a method in VASP, whose static constant erred by about 25% against measured oxides. That one was 1.6 to 1.8 times too high for five of nine films with much La or Zr, and only 0.4 to 0.6 of the four highest measured constants, those of Nb₂O₅, SrTa₂O₆, LaLuO₃ and a bismuth borate.", "electronic_dielectric_constant": 3.01, "static_dielectric_constant": 7.46, "mean_born_charges_e": {"Mg": 2.03, "N": -2.16, "O": -1.87, "Si": 3.16}}, "run_times": ["r²SCAN+rVV10 relaxation, perturbation theory with a field and Allen–Feldman sums in our DFT code (102 atoms): 369 s on 16 vCPUs (AMD EPYC)."]}